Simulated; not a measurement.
{"formula": "FeIr4Al5", "space_group": "P4/mmm", "property": "optical response and colour of a metal", "method": {"name": "r²SCAN", "program": "dft", "known_error": "In our tests on 21 metals, its reflectance near 633 nm missed the measured one by 4 percentage points in the median, but by 19 to 28 in copper, TiN and AuAl₂, and in an earlier test by 38 in VN."}, "notes": ["The spectrum is that of independent particles, without local fields or spin–orbit coupling. The free electrons' damping isn't calculated, but taken as 0.1 eV. The transitions between bands are smeared by 0.1 eV, and their lifetimes, which would smooth peaks and dips, are left out.", "A reflectance is a flat surface's at normal incidence, and the colour is that of its mirror reflection in daylight. They and ε are means over polarisations. The film is free-standing and has that mean ε, and the sunlight is AM1.5G. The sphere is far smaller than the wavelength, and a value for a range is a mean over photon energy.", "The lowest plasmon is taken as the first energy at which ε₁ rises through zero with an ε₂ under 2, or under 5 if that zero is sharp. The strongest peak of energy loss can lie far higher. Over 8 eV ε₁ often grazes zero, so the plasmon can be many eV wide, and another zero could have counted. Its energy hasn't been tested against measurement.", "The remaining notes are on the crystal's structure and ground state.", "r²SCAN puts the magnetic metals Cr, Fe and Co too low in energy beside many of their compounds, so one that has been made can seem unstable, most of all where that element is among its competing phases."], "values": {"unscreened_plasma_energy_of_free_electrons_eV": 4.64, "least_unscreened_plasma_energy_over_polarisations_eV": 3.76, "polarisation_of_plasmon_and_onset": "across c", "lowest_plasmon_eV": 23.54, "interband_onset_eV": null, "reflectance_percent": {"450 nm": 40, "550 nm": 45, "633 nm": 46, "650 nm": 47}, "permittivity_at_633_nm": {"ε1": 2.9, "ε2": 15}, "interband_ε2": {"0.5 eV": 21, "0.75 eV": 15, "1 eV": 17, "1.25 eV": 18, "1.5 eV": 19, "2 eV": 14, "3 eV": 11, "5 eV": 8.5}, "colour_CIELAB": {"L*": 73, "a*": -1, "b*": 5, "C*": 5}, "sunlight_absorbed_by_an_opaque_piece_percent": 49, "daylight_through_a_10_nm_film_percent": 31, "width_of_hyperbolic_range_eV": 0.0, "absorption_of_a_small_sphere_in_water_um2_per_um3": {"400 to 700 nm": 16, "700 to 1350 nm": 7.2}, "mean_interband_ε2_from_800_to_2500_nm": 17}, "structure": {"cell": {"a": 2.96, "c": 14.834}, "sites": [["Fe", "1a", 0, 0, 0], ["Ir", "2g", 0, 0, 0.195], ["Ir", "2g", 0, 0, 0.3985], ["Al", "1d", 0.5, 0.5, 0.5], ["Al", "2h", 0.5, 0.5, 0.0886], ["Al", "2h", 0.5, 0.5, 0.2944]], "relaxed_in": "r²SCAN", "starting_structure": "a calculated one from the Alexandria database"}, "ground_state": {"method": "r²SCAN", "program": "dft", "energy_above_hull_meV_per_atom": 21, "magnetic_order": "none"}, "notes_on_the_results": {"notes": ["The DFT code found the electrons' ground state again for the spectrum, with its own PAW datasets, at the structure that an earlier build had relaxed. The spectrum's ε₁ includes, at each photon energy, the part from the empty bands above those that are summed, and from the atoms' cores where their datasets allow that.", "The free electrons' plasma energy is 4.64 eV (5.0 across c and 3.8 along c). The plasmon is given for light polarised across c, where the crystal conducts best. That polarisation's ε₁ first rises through zero at 1.15 eV, but with an ε₂ of 15 that is too damped to count as a plasmon. The lowest zero that is sharp, or has little loss, is the plasmon at 23.54 eV.", "Up to 8 eV, the mean ε₂ of the transitions between bands has local peaks of 19 at 1.4 eV and 10 at 7.5 eV. For light polarised across c, the ε₂ of the transitions between bands is already over 1 at 0.3 eV, the lowest energy that is looked at, so no onset is given. A clear window, in which it stays under 1 just above the plasmon, is looked for only where the plasmon lies under 5 eV.", "The absorption of a small sphere of it in water has no strong, clear peak between 0.5 and 5 eV, but rises to 50 μm² per μm³ by 5 eV. The sphere's plasmon needs ε₁ near −3.5 and a small ε₂.", "From 0.79 eV to 1.15 eV, ε₁ is negative for one polarisation and positive for another, and that is the widest of several such stretches. But to count as hyperbolic it has to be larger in size than ε₂ in both, and no such range is 0.05 eV wide. Within that stretch it comes nearest at 0.92 eV, where ε is −12 + 15i across c and 8.3 + 27i along c."]}, "run_times": {"this_property": ["r²SCAN single point with independent-particle optics (10 atoms, 484 k-points, 67 empty bands, k·p interpolation between 242 of the k-points): 2.0 min on 16 vCPUs (Intel Xeon)."]}}